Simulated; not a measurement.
{"formula": "Nb2WMn", "space_group": "P4/mmm", "property": "electric field gradients and quadrupole couplings", "method": {"name": "r²SCAN", "program": "dft", "known_error": "In our tests on 74 crystals, none a known magnet or with a U, 83 quadrupole couplings lay typically 10% from the measured ones, but small ones can be far off, and in four salts with nearly degenerate d orbitals Fe's Mössbauer splittings were mostly 1.6 to 3 times too large."}, "notes": ["The gradients are for atoms at rest. Vzz is the tensor's principal value of largest size. A coupling is the size of eQVzz/h, for the isotope's tabulated quadrupole moment Q (Stone, IAEA, INDC(NDS)-0833, 2021).", "Spin–orbit coupling is left out, which can move the gradients at and beside W. In our tests it moved some heavy elements' by next to nothing, and Bi's in Bi₂Se₃ by over half.", "We haven't compared a gradient at W with measurement, so the known error doesn't cover it.", "The gradients are those of the magnetic state, whose order, uneven filling of the orbitals or slight distortion can give a site a gradient or an asymmetry that the structure's symmetry forbids. Where it makes a site's atoms differ, the largest is given. An NQR line leaves out the hyperfine field of that order, which would split it.", "The remaining notes are on the crystal's structure and ground state.", "r²SCAN can give a metal moments that are too large, or that the real one lacks, and can choose the wrong order."], "caution": "Some of these results are doubtful; see the notes after them.", "values": {"sites": {"Nb": {"Vzz_1e21_V_per_m2": -0.13, "asymmetry": 0.0, "Vzz_axis": "along c", "isotope": "93Nb", "quadrupole_coupling_size_MHz": 1.04, "highest_NQR_line_MHz": 0.174}, "W": {"Vzz_1e21_V_per_m2": 9.58, "asymmetry": 0.0}, "Mn": {"Vzz_1e21_V_per_m2": -1.95, "asymmetry": 0.0, "isotope": "55Mn", "quadrupole_coupling_size_MHz": 15.5, "highest_NQR_line_MHz": 4.66}}}, "structure": {"cell": {"a": 3.197, "c": 6.359}, "sites": [["Nb", "2g", 0, 0, 0.2505], ["W", "1c", 0.5, 0.5, 0], ["Mn", "1d", 0.5, 0.5, 0.5]], "relaxed_in": "r²SCAN", "starting_structure": "a calculated one from the Alexandria database"}, "ground_state": {"method": "r²SCAN", "program": "dft", "energy_above_hull_meV_per_atom": 73, "magnetic_order": "antiferromagnetic"}, "notes_on_the_results": {"notes": ["At Nb, a coarser mesh of k-points changes the gradient by 25%.", "By Löwdin's projections, Nb's d orbitals hold 4.38 electrons, and dxy + dx²−y² − (dxz + dyz)/2 − dz² is −0.01, with z along the axis of Vzz. These counts move charge from anions to cations, so they compare only between sites with like neighbours, and to about 0.03 electron. A positive imbalance makes Vzz more positive, but uneven p orbitals, which aren't counted, often outweigh it.", "At W and Mn, a coarser mesh of k-points may change the gradient by up to a quarter, or by 0.04 × 10²¹ V/m² where it is small.", "The remaining notes are on the crystal's structure and ground state.", "Against the structure on which the magnetic orders were first compared, the lowest one's relaxation strains the crystal by up to 1.4% and shifts atoms by up to 0.06 Å."]}, "run_times": {"this_property": ["r²SCAN single point with electric field gradients, 2 runs (8 atoms, spin-polarised): 28 s (1,452 k-points) and 53 s (3,240 k-points) on 16 vCPUs (AMD EPYC).", "r²SCAN single point (8 atoms, 676 k-points, spin-polarised): 60 s on 4 vCPUs (AMD EPYC).", "Together these used 26 vCPU-minutes."]}}